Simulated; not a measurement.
{"material": "amorphous Si₄₈Se₅₂", "family": "infrared chalcogenide glasses", "design": {"base": "Se", "second": "Si", "second_percent": 48, "third": null, "third_percent": 0, "fourth": null, "fourth_percent": 0}, "nominal_atomic_percent": {"Se": 52.0, "Si": 48.0}, "method": "One cell of this glass, which learned potentials quenched from the melt and DFT then relaxed. One cell's values scatter about the glass's. The melts were cooled under a load, which was chosen to bring six trial glasses near their measured densities. So fast a quench leaves more disorder than a real glass has, and the composition may really crystallise or unmix. VASP then calculated the cells in r²SCAN+rVV10 at one k-point, without spin. A cell counts as relaxed if no force is over 0.15 eV/Å. A learned potential proposes how the ions follow a strain or a field, and directions in which it slides are pinned. That can leave one cell's modulus a fifth too high. The moduli are Voigt's averages, an upper bound. Neighbours are counted within 0.4 Å of the sum of their covalent radii but not across four-membered rings, and their means are over the atoms. The mean bond length averages each kind of bond's median. The formation energy is from the elements' crystals and molecules, whose runs had their own cutoff and k-meshes, with no correction. The electrons' responses are plain r²SCAN's. The spectrum is of independent electrons on a finer mesh, with the empty bands raised by HSE06's shift. Tauc's line is fitted where α is 100,000 to 400,000 per cm. The index is at 1550 nm, from that spectrum alone. The index leaves out the defects' absorption, below the Tauc gap or under 0.25 eV in r²SCAN. A nearly gapless cell's index can be a fifth from the others'.", "check_against_measurements": {"summary": "Against measurements on chalcogenide films and glasses, this method's mean error, and its root-mean-square error in a change, were: density 3% low and 4% (32 cases, and 1 with no value); Young's modulus 14% low and 20% (32 cases); index 7% high and 11% (18 cases); dielectric constant κ 4% high and 24% (8 cases, and 2 with no value); Tauc gap 22% low and 29% (27 cases). Over amorphous materials of all sorts, they were 1% high and 2% for 50 bond lengths, and 1% high and 13% for 53 coordination numbers. Between like materials the Tauc gap did no better than predicting no change. There were too few cases to judge dielectric constant κ. No formation energy or thermal conductivity was compared.", "properties": {"density": {"bar": "met", "least_change_taken_as_resolved": "10%"}, "Young's modulus": {"bar": "missed, with an error in a change of 20%, against a bar of 13% and 44% for predicting no change", "least_change_taken_as_resolved": "22%"}, "refractive index": {"bar": "missed, with an error in a change of 11%, against a bar of 3.5% and 22% for predicting no change", "least_change_taken_as_resolved": "13%"}, "mean bond length": {"bar": "missed, with an error in a change of 2.7% among films, against a bar of 2% and 22% for predicting no change", "least_change_taken_as_resolved": "4%"}, "mean coordination number": {"bar": "missed, with an error in a change of 13% (15% among films), against a bar of 10% and 69% for predicting no change", "least_change_taken_as_resolved": "17%"}}, "failed": {"Tauc gap, between like materials": "an error in a change of 29%, against a bar of 9% and 24% for predicting no change"}}, "atoms_in_the_cell": {"Se": 52, "Si": 48}, "density_g_per_cm3": 3.275, "youngs_modulus_gpa": 31.189, "mean_coordination": 2.96, "mean_bond_length_angstrom": 2.32, "formation_energy_ev_per_atom": -0.267, "bulk_modulus_gpa": 20.482, "shear_modulus_gpa": 12.513, "failures": [], "structure_from_the_learned_potential": {"cubic_cell_side_angstrom": 13.96, "positions_angstrom": {"Se": [[10.459, 12.443, 6.129], [3.383, 13.911, 3.12], [9.662, 3.429, 13.763], [2.309, 7.726, 2.136], [3.379, 11.429, 0.051], [13.226, 8.204, 4.453], [10.769, 7.295, 9.632], [7.085, 12.267, 13.888], [13.042, 11.664, 13.306], [11.476, 10.26, 2.419], [8.898, 13.159, 2.689], [10.61, 1.936, 4.267], [10.615, 6.538, 1.563], [9.82, 9.546, 12.735], [0.119, 8.795, 10.688], [7.927, 4.339, 3.079], [1.055, 11.058, 3.237], [13.597, 5.701, 0.049], [1.483, 12.338, 10.98], [0.643, 11.374, 7.729], [9.973, 8.496, 5.883], [5.796, 2.377, 4.795], [8.682, 3.057, 10.094], [3.215, 7.384, 12.329], [3.488, 9.585, 9.463], [11.32, 11.2, 9.634], [10.943, 0.739, 8.845], [2.095, 6.387, 8.759], [6.189, 12.997, 5.944], [5.012, 1.345, 8.547], [9.79, 13.583, 12.753], [4.488, 10.548, 1.983], [13.35, 13.628, 2.577], [2.417, 1.533, 11.393], [2.386, 8.863, 5.909], [7.227, 6.424, 0.314], [13.563, 4.852, 5.827], [1.609, 2.264, 0.901], [4.978, 12.796, 11.029], [9.615, 4.046, 6.652], [13.638, 1.196, 6.275], [5.806, 7.669, 9.045], [8.017, 12.843, 9.303], [12.91, 1.535, 13.149], [6.164, 2.617, 12.559], [6.084, 9.227, 12.618], [3.082, 5.032, 5.474], [7.93, 9.402, 2.066], [5.752, 9.386, 5.296], [13.487, 3.798, 10.477], [6.474, 6.019, 5.786], [4.583, 4.704, 1.501]], "Si": [[2.481, 3.982, 2.095], [10.075, 12.643, 8.374], [9.134, 8.012, 11.122], [7.928, 6.211, 12.108], [9.187, 7.663, 7.917], [12.165, 1.223, 1.35], [9.371, 10.916, 3.034], [8.904, 5.119, 1.176], [5.022, 3.615, 8.318], [1.345, 8.888, 3.869], [1.239, 1.192, 8.003], [5.128, 4.191, 6.044], [3.175, 4.529, 9.567], [4.809, 11.426, 9.187], [4.5, 4.015, 13.288], [1.009, 5.836, 1.984], [12.301, 2.875, 3.0], [7.766, 8.807, 9.366], [3.713, 1.386, 4.894], [1.493, 6.922, 10.907], [7.034, 10.886, 8.654], [7.839, 10.098, 13.821], [9.219, 10.651, 5.417], [3.253, 11.644, 3.552], [13.431, 6.04, 3.856], [5.309, 11.39, 12.797], [0.434, 13.197, 9.122], [3.834, 10.609, 5.588], [0.075, 2.893, 4.735], [2.373, 3.201, 4.285], [12.052, 13.527, 12.369], [8.093, 5.602, 7.362], [6.231, 6.06, 10.585], [3.362, 0.622, 7.115], [1.494, 2.858, 9.748], [9.809, 4.073, 4.385], [7.077, 4.438, 9.151], [11.48, 5.118, 3.119], [0.776, 4.953, 12.099], [4.224, 5.486, 11.53], [7.079, 10.928, 6.304], [1.411, 10.457, 9.702], [12.253, 13.27, 10.043], [8.111, 3.856, 12.144], [2.328, 3.222, 12.916], [4.236, 12.391, 7.099], [10.373, 13.678, 1.01], [12.085, 12.161, 1.347]]}}, "structure_relaxed_by_dft": {"cubic_cell_side_angstrom": 14.036, "positions_angstrom": {"Se": [[10.565, 12.37, 6.18], [3.333, 13.988, 3.159], [9.708, 3.489, 13.805], [2.338, 7.724, 2.234], [3.429, 11.533, 0.073], [13.268, 8.215, 4.439], [10.736, 7.349, 9.648], [7.139, 12.325, 13.946], [13.086, 11.746, 13.405], [11.519, 10.369, 2.471], [8.96, 13.262, 2.72], [10.7, 1.959, 4.384], [10.69, 6.543, 1.617], [9.856, 9.576, 12.793], [0.128, 8.787, 10.624], [8.004, 4.348, 3.096], [1.043, 11.105, 3.287], [13.709, 5.745, 0.042], [1.446, 12.386, 11.05], [0.623, 11.512, 7.772], [9.868, 8.467, 5.845], [5.813, 2.359, 4.817], [8.705, 3.069, 10.165], [3.262, 7.372, 12.363], [3.482, 9.667, 9.514], [11.408, 11.317, 9.754], [10.978, 0.72, 8.847], [2.208, 6.408, 8.776], [6.218, 13.053, 5.953], [5.087, 1.332, 8.556], [9.866, 13.679, 12.873], [4.521, 10.653, 2.023], [13.463, 13.714, 2.591], [2.445, 1.564, 11.461], [2.356, 8.941, 5.973], [7.284, 6.468, 0.305], [13.688, 4.885, 5.857], [1.688, 2.297, 0.89], [4.993, 12.863, 11.081], [9.691, 4.116, 6.694], [13.729, 1.233, 6.355], [5.791, 7.722, 9.104], [8.062, 12.875, 9.315], [12.989, 1.566, 13.27], [6.198, 2.64, 12.692], [6.108, 9.288, 12.69], [3.125, 5.031, 5.508], [7.99, 9.456, 2.062], [5.734, 9.429, 5.339], [13.611, 3.817, 10.528], [6.512, 6.0, 5.805], [4.581, 4.788, 1.464]], "Si": [[2.508, 4.008, 2.126], [10.14, 12.68, 8.415], [9.119, 8.087, 11.165], [7.947, 6.259, 12.159], [9.159, 7.708, 7.933], [12.254, 1.236, 1.395], [9.386, 10.997, 3.042], [8.958, 5.153, 1.184], [5.085, 3.609, 8.35], [1.328, 8.926, 3.92], [1.277, 1.199, 8.057], [5.168, 4.177, 6.078], [3.245, 4.522, 9.589], [4.823, 11.503, 9.232], [4.525, 4.049, 13.343], [1.018, 5.847, 2.013], [12.383, 2.86, 3.071], [7.755, 8.854, 9.384], [3.717, 1.383, 4.922], [1.535, 6.948, 10.911], [7.04, 10.934, 8.662], [7.888, 10.148, 13.878], [9.215, 10.669, 5.434], [3.239, 11.714, 3.592], [13.511, 6.044, 3.868], [5.349, 11.464, 12.865], [0.433, 13.31, 9.2], [3.82, 10.678, 5.63], [0.108, 2.904, 4.779], [2.393, 3.206, 4.307], [12.131, 13.637, 12.462], [8.124, 5.63, 7.391], [6.274, 6.084, 10.606], [3.389, 0.626, 7.151], [1.553, 2.882, 9.784], [9.879, 4.097, 4.422], [7.134, 4.457, 9.187], [11.554, 5.109, 3.151], [0.816, 5.002, 12.159], [4.276, 5.486, 11.558], [7.084, 10.978, 6.314], [1.4, 10.533, 9.726], [12.324, 13.399, 10.114], [8.126, 3.907, 12.212], [2.352, 3.274, 12.963], [4.263, 12.462, 7.135], [10.451, 13.769, 1.058], [12.156, 12.248, 1.384]]}}, "run_times": ["melt and quench on a learned NEP in LAMMPS, and an anneal on PET-MAD-S 1.6, 6 runs (100 atoms): 941 to 1,839 s each on 4 vCPUs (AMD EPYC, Intel Xeon).", "r²SCAN+rVV10 relaxation in VASP, 6 runs (100 atoms): 379 to 1,039 s each on 16 vCPUs (AMD EPYC, Intel Xeon).", "r²SCAN response to a field in VASP, 4 runs (100 atoms): 830 to 1,494 s each on 16 vCPUs (AMD EPYC, Intel Xeon).", "r²SCAN+rVV10 force constants in VASP, 4 runs (100 atoms): 458 to 737 s each on 16 vCPUs (AMD EPYC).", "r²SCAN+rVV10 elastic constants in VASP, 6 runs (100 atoms): 710 to 1,076 s each on 16 vCPUs (AMD EPYC, Intel Xeon).", "HSE06 levels in VASP, 4 runs (100 atoms): 112 to 185 s each on 16 vCPUs (AMD EPYC, Intel Xeon).", "r²SCAN optical spectrum in VASP, 4 runs (100 atoms): 360 to 733 s each on 16 vCPUs (AMD EPYC, Intel Xeon)."]}